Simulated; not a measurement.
{"formula": "Sr5Pd2Au", "space_group": "I4/mcm", "property": "optical response and colour of a metal", "method": {"name": "r²SCAN", "program": "dft", "known_error": "In our tests on 21 metals, its reflectance near 633 nm missed the measured one by 4 percentage points in the median, but by 19 to 28 in copper, TiN and AuAl₂, and in an earlier test by 38 in VN."}, "notes": ["The spectrum is that of independent particles, without local fields or spin–orbit coupling. The free electrons' damping isn't calculated, but taken as 0.1 eV. The transitions between bands are smeared by 0.1 eV, and their lifetimes, which would smooth peaks and dips, are left out.", "A reflectance is a flat surface's at normal incidence, and the colour is that of its mirror reflection in daylight. They and ε are means over polarisations. The film is free-standing and has that mean ε, and the sunlight is AM1.5G. The sphere is far smaller than the wavelength, and a value for a range is a mean over photon energy.", "The lowest plasmon is taken as the first energy at which ε₁ rises through zero with an ε₂ under 2, or under 5 if that zero is sharp. The strongest peak of energy loss can lie far higher."], "structure": {"cell": {"a": 8.14, "c": 15.428}, "sites": [["Sr", "4c", 0, 0, 0], ["Sr", "16l", 0.1716, 0.6716, 0.1388], ["Pd", "8h", 0.3791, 0.8791, 0], ["Au", "4a", 0, 0, 0.25]], "relaxed_in": "r²SCAN", "starting_structure": "a calculated one from the Alexandria database"}, "values": {"unscreened_plasma_energy_of_free_electrons_eV": 2.37, "least_unscreened_plasma_energy_over_polarisations_eV": 2.27, "polarisation_of_plasmon_and_onset": "along c", "lowest_plasmon_eV": 7.45, "interband_onset_eV": null, "reflectance_percent": {"450 nm": 49, "550 nm": 56, "633 nm": 57, "650 nm": 58}, "permittivity_at_633_nm": {"ε1": -5.3, "ε2": 12}, "interband_ε2": {"0.5 eV": 51, "0.75 eV": 31, "1 eV": 25, "1.25 eV": 19, "1.5 eV": 17, "2 eV": 12, "3 eV": 4.8, "5 eV": 3.8}, "plasmonic_quality_−ε1/ε2_at_633_nm": 0.42, "colour_CIELAB": {"L*": 79, "a*": -1, "b*": 7, "C*": 7}, "sunlight_absorbed_by_an_opaque_piece_percent": 43, "daylight_through_a_10_nm_film_percent": 41, "width_of_hyperbolic_range_eV": 0.0, "absorption_of_a_small_sphere_in_water_um2_per_um3": {"400 to 700 nm": 36, "700 to 1350 nm": 7.5}, "mean_interband_ε2_from_800_to_2500_nm": 26}, "ground_state": {"method": "r²SCAN", "program": "dft", "energy_above_hull_meV_per_atom": 10, "magnetic_order": "none"}, "notes_on_the_results": {"notes": ["The free electrons' plasma energy is 2.37 eV (2.3 across c and 2.6 along c). The plasmon is given for light polarised along c, where the crystal conducts best. That polarisation's ε₁ first rises through zero at 3.24 eV, but with an ε₂ of 4.3 that is too damped to count as a plasmon. With such a loss a zero counts only if its width is under a fifth of its energy, and this one's width is 2.45 eV. The lowest zero that is sharp, or has little loss, is the plasmon at 7.45 eV. By axis, the lowest plasmons are: 7.04 eV across c and 7.45 eV (a zero at 3.24 eV is too damped) along c.", "For light polarised along c, the ε₂ of the transitions between bands is already over 1 at 0.3 eV, the lowest energy that is looked at, so no onset is given. A clear window, in which it stays under 1 just above the plasmon, is looked for only where the plasmon lies under 5 eV.", "At 633 nm, depending on the polarisation, it reflects 57% across c and 59% along c, a contrast of 2 points.", "The absorption of a small sphere of it in water has no strong, clear peak between 0.5 and 5 eV, but rises to 86 μm² per μm³ by 5 eV. The sphere's plasmon needs ε₁ near −3.5 and a small ε₂.", "From 7.05 eV to 7.44 eV, ε₁ is negative for one polarisation and positive for another, and that is the widest of several such stretches. But to count as hyperbolic it has to be larger in size than ε₂ in both, and no such range is 0.05 eV wide. Within that stretch it comes nearest at 7.30 eV, where ε is 0.13 + 1.6i across c and −0.12 + 1.4i along c."]}, "run_times": {"this_property": ["r²SCAN single point with independent-particle optics (16 atoms, 147 k-points, 314 bands, k·p interpolation between the k-points): 3.9 min on 4 vCPUs (AMD EPYC)."]}}